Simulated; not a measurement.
{"formula": "LaSbS2Br2", "space_group": "P2_1/c", "property": "the gap in a hybrid whose exact exchange follows the crystal's screening at every distance", "method": {"name": "a range-separated dielectric-dependent hybrid, starting from the crystal as relaxed in r²SCAN+rVV10", "program": "dft", "run_in": "DD-RSH-CAM with spin–orbit coupling", "in_general": "DD-RSH-CAM (Chen et al., 2018, Phys. Rev. Materials 2, 073803) has full exact exchange at short range, and at long range a share 1/ε∞, by r²SCAN. Elements beyond Ni bring spin–orbit coupling, except beside some lanthanides. Zero-point motion is omitted. On 37 semiconductors without O or Cu, at measured cells, its mean error was 0.16 eV, and plain HSE06's 0.22. Many oxides' gaps are 0.5 to 1 eV too wide. The DFT code gives the permittivity, the screening and the levels. Our own scripts fit the range, and find the band edges, taking levels between the k-mesh's points from a like hybrid of shorter range."}, "structure": {"cell": {"a": 8.796, "b": 9.226, "c": 17.235, "beta": 104.43}, "sites": [["La", "4e", 0.1125, 0.1307, 0.2354], ["La", "4e", 0.3775, 0.6239, 0.256], ["Sb", "4e", 0.2277, 0.6584, 0.9462], ["Sb", "4e", 0.2328, 0.0464, 0.9569], ["S", "4e", 0.0287, 0.6498, 0.4492], ["S", "4e", 0.1613, 0.6699, 0.8017], ["S", "4e", 0.1644, 0.0703, 0.8121], ["S", "4e", 0.4262, 0.6481, 0.4483], ["Br", "4e", 0.0532, 0.617, 0.1261], ["Br", "4e", 0.3375, 0.5668, 0.6573], ["Br", "4e", 0.3419, 0.1801, 0.6647], ["Br", "4e", 0.4223, 0.1208, 0.3685]], "relaxed_in": "r²SCAN+rVV10", "starting_structure": "a measured one from the Crystallography Open Database"}, "values": {"band_gap_by_DD-RSH-CAM_in_eV": 3.43, "excess_of_the_least_direct_gap_over_the_band_gap_by_DD-RSH-CAM_in_eV": 0.06, "electronic_permittivity_by_r²SCAN": 5.54, "inverse_range_of_the_screening_in_Å⁻¹": 1.23}, "notes_on_the_results": {"notes": ["The DFT code calculated the crystal as relaxed in r²SCAN+rVV10, with no atom moved, and made its orbitals self-consistent in the dielectric-dependent hybrid DD-RSH-CAM. Here its share of exact exchange falls from 100% at short range to 18.1% at long range, and the rest is PBE's. The share is half way down when two electrons are 0.39 Å apart.", "The share at long range is the inverse of the electronic permittivity, which by perturbation theory in r²SCAN is 5.54, the mean of the principal values 5.39, 5.46 and 5.77.", "The inverse range, μ = 1.23 Å⁻¹, is fitted to the screening, as calculated at 3078 wavevectors in the random-phase approximation on r²SCAN's bands.", "Band gap in DD-RSH-CAM, with spin–orbit coupling: 3.43 eV, indirect, from the zone-boundary point k = (0.5, 0, 0) to a point near k = (0.25, 0, −0.5). At their nearest, the two edges' k-points lie 0.23 Å⁻¹ apart. The least direct gap is 3.49 eV, at a point near k = (0.39, 0, −0.61). Without the coupling the band gap is 3.49 eV. Here k is in the reciprocal axes of the conventional cell."]}, "run_times": {"this_calculation": ["r²SCAN DFPT permittivity and Born charges with their ground state (48 atoms, 12 k-points, further k-points of its own for the field's response): 2.5 min on 16 vCPUs (AMD EPYC).", "RPA@r²SCAN dielectric matrix at one q-point with its ground state (48 atoms, 1 k-point, 5,650 empty bands, 100 eV screening cutoff): 18 min on 16 vCPUs (AMD EPYC).", "DD-RSH-CAM single point (48 atoms, 4 k-points): 3.5 min on 32 vCPUs (AMD EPYC).", "DD-RSH-CAM's screened stand-in single point with band energies (48 atoms, 4 k-points, bands at 9 k-points): 13 min on 32 vCPUs (AMD EPYC).", "r²SCAN+SOC single point with band energies (48 atoms, 9 k-points, with a search for the band edges over many further k-points): 65 s on 16 vCPUs (AMD EPYC).", "DD-RSH-CAM+SOC single point (48 atoms, 4 k-points): 2.7 h on 32 vCPUs (Intel Xeon).", "DD-RSH-CAM's screened stand-in+SOC single point with band energies (48 atoms, 4 k-points, bands at 4 k-points): 4.5 h on 16 vCPUs (AMD EPYC).", "Together these used 172 vCPU-hours."]}}